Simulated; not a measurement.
{"formula": "Tc3Se4I", "space_group": "P2_1/c", "property": "point defect", "of": {"defect": "Tc vacancy", "site": ["Tc", "4e", 0.0412, 0.0564, 0.6606]}, "method": {"name": "HSE06 supercell at one k-point, with the atoms held where r²SCAN+rVV10 left them after a search in PBEsol, and corrected for its size", "program": "VASP 6.6.1, with our DFT code for the band gap and the permittivities, and pydefect 0.10.1 for the correction"}, "notes": ["Charges from +3 to −3 were calculated, in a supercell of 64 atoms whose images lie 11.3 Å apart. There, at one mean-value k-point, away from Γ, VASP relaxed 22 defect structures with PBEsol, and then, with r²SCAN+rVV10, the best at each charge that the defect held. A relaxation stops, often at its first step in the second functional, once it is predicted to gain under 4 meV more in the first or 8 meV in the second, and that gain is counted. One that runs out of steps may have up to 50 meV left. The size correction (after Kumagai and Oba) uses a static permittivity of 8.2 to 11.9 by axis. Of three sites it is on the one that is lowest at a charge of +1, by 0.07 and 0.21 eV in PBEsol. Its other charges were started only there, and on another site its levels may differ.", "Each charge's spin was chosen at a k-point that splits degenerate levels, and in PBEsol unless another came close there, so a higher one may be the true one.", "The remaining notes are on the crystal's structure and ground state.", "With spin–orbit coupling a gap in r²SCAN+rVV10 is usually too narrow, so it needn't be nearer the real one than the gap without."], "caution": "Some of these results are doubtful; see the notes after them.", "structure": {"cell": {"a": 6.585, "b": 12.039, "c": 11.313, "beta": 115.6}, "sites": [["Tc", "4e", 0.0355, 0.1422, 0.4492], ["Tc", "4e", 0.0412, 0.0564, 0.6606], ["Tc", "4e", 0.3027, 0.5227, 0.0614], ["Se", "4e", 0.2215, 0.7102, 0.9584], ["Se", "4e", 0.2679, 0.0662, 0.3412], ["Se", "4e", 0.2996, 0.6029, 0.2634], ["Se", "4e", 0.3679, 0.1637, 0.6675], ["I", "4e", 0.112, 0.1335, 0.9084]], "relaxed_in": "r²SCAN+rVV10", "starting_structure": "a calculated one from the Materials Project"}, "values": {"host_band_gap_eV": 1.45, "stable_charges": [1, 0, -1, -2], "further_charges_may_be_stable": true, "transition_levels": [{"charges": "+1/0", "above_valence_band_eV": 0.14, "below_conduction_band_eV": 1.31}, {"charges": "0/-1", "above_valence_band_eV": 0.74, "below_conduction_band_eV": 0.7}, {"charges": "-1/-2", "above_valence_band_eV": 1.26, "below_conduction_band_eV": 0.19}]}, "ground_state": {"method": "r²SCAN+rVV10", "program": "our DFT code", "energy_above_hull_meV_per_atom": 0, "magnetic_order": "none"}, "notes_on_the_results": {"notes": ["VASP then ran HSE06 on five of the defect's structures and on the perfect cell, with the atoms held. Those are the states that were stable in r²SCAN or might become so, and the hybrid hasn't tested any other charge. The valence-band top is the perfect cell's highest level, moved by r²SCAN's step from its k-point to the true top, and the gap of 1.4 eV is HSE06's by our DFT code. These values leave out spin–orbit coupling, which narrows the ground state's gap by 0.17 eV.", "As the Fermi level rises through the gap, the defect's charge seems to go from +1 to 0, then −1, then −2. (+1/0) lies 0.14 eV above the valence-band top and 1.31 eV below the conduction-band bottom. (0/−1) lies 0.74 eV above the valence-band top and 0.70 eV below the conduction-band bottom. (−1/−2) lies 1.26 eV above the valence-band top and 0.19 eV below the conduction-band bottom.", "Counting from the valence-band top, the study from r²SCAN+rVV10's energies, in the same gap, has (+1/0) at 0.26 eV; (0/−1) at 0.81 eV; (−1/−2) at 1.25 eV.", "At a charge of +1, its 4 nearest Se (at first 2.48 to 2.51 Å away) move by up to 0.2 Å inwards, its 4 nearest Tc (at first 2.59 to 2.64 Å away) move about 0.05 Å inwards, and its nearest I (at first 2.79 Å away) moves about 0.5 Å inwards, and one I and one Se have formed a bond of 2.98 Å. At a charge of 0, with one unpaired electron and 57% of the atoms' spin on two Tc, its 4 nearest Se (at first 2.48 to 2.51 Å away) move about 0.05 Å inwards, its 4 nearest Tc (at first 2.59 to 2.64 Å away) move about 0.05 Å inwards, and its nearest I (at first 2.79 Å away) moves about 0.4 Å inwards. At a charge of −1, with two unpaired electrons and 72% of the atoms' spin on four Tc, its 4 nearest Se (at first 2.48 to 2.51 Å away) move about 0.05 Å inwards, its 4 nearest Tc (at first 2.59 to 2.64 Å away) move about 0.05 Å inwards, and its nearest I (at first 2.79 Å away) moves about 0.35 Å inwards. At a charge of −2, with one unpaired electron and 66% of the atoms' spin on three Tc, its 4 nearest Se (at first 2.48 to 2.51 Å away) move by up to 0.1 Å outwards and 0.1 Å inwards, its 4 nearest Tc (at first 2.59 to 2.64 Å away) move about 0.05 Å inwards, and its nearest I (at first 2.79 Å away) moves about 0.15 Å inwards.", "At a charge of −2, HSE06 leaves a force of 0.7 eV/Å, net of any in the perfect cell, on an atom, so that state might gain up to some tenths of an eV by relaxing.", "That near the conduction-band bottom, and at so high a charge, (−1/−2) may not lie in the gap at all, given the error of the correction for the cell's size.", "The study in r²SCAN has these doubts, which the hybrid hasn't tested. Two or more of the vacancy's holes can bond the anions around it in many ways, and the search began from few of those. In our tests on cations' vacancies a wider one lowered some states by over 1 eV, and changed the stable charges of 25 of 38, mostly by adding a positive one low in the gap. So at the charges that hold that many holes the energy may be too high, and a stable charge or a level may be missing or wrong. A separate search, for the crystal's doping limits, found this defect lower, with a formation energy at the valence-band top of 4.57 eV at a charge of −1 and 5.78 eV at −2, though perhaps on another site. So a stable charge or a level may be missing or wrong here.", "In r²SCAN another spin lay about as low at a charge of −1 and −2. The hybrid wasn't run with that spin, so such a charge may be more stable than it seems here.", "The remaining notes are on the crystal's structure and ground state.", "The ground state's band edges weren't searched for again with spin–orbit coupling, so its gap with that may be too wide.", "At its size, the gap in r²SCAN+rVV10 is typically 20 to 40% too narrow, by our tests, and can be under half the real one."], "on_the_method": {"known_error": "This sort of defect wasn't checked systematically, but donors' levels deeper than 0.1 eV were 0.3 eV from measured ones on average, and anion vacancies' 0.5 eV."}}, "run_times": {"this_property": ["Our DFT code, r²SCAN single point (32 atoms, 12 k-points): 40 s on 4 vCPUs (Intel Xeon).", "Our DFT code, r²SCAN single point (32 atoms, 63 k-points): 25 s on 16 vCPUs (AMD EPYC).", "Our DFT code, r²SCAN single point with band energies, 3 runs (32 atoms): from 15 s (12 k-points, bands at 11 k-points) to 35 s (12 k-points, bands at 48 k-points) on 16 vCPUs, summing to 71 s.", "Our DFT code, HSE06 single point with band energies (32 atoms, 12 k-points, bands at 1 k-point): 7.4 min on 32 vCPUs (Intel Xeon).", "Our DFT code, r²SCAN DFPT Γ-point phonons, permittivity and Born charges with their ground state (32 atoms, 36 k-points, further k-points of its own for the field's response): 15 min on 16 vCPUs (Intel Xeon).", "pydefect, finite-size charge corrections, 31 runs: 2 to 3 s each on 4 vCPUs, summing to 69 s.", "Its runs, timed or not, include those on the perfect crystal, and the semilocal search for the defect's structures."]}}